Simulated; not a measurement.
{"material": "amorphous SiO₂/largely crystalline HfO₂ with an oxide layer of 50% Ce and 50% Te", "family": "dipole layers between amorphous silica and largely crystalline hafnia", "design": {"dopant": "Ce", "codopant": "Te", "share": 50}, "added_cations_1e14_per_cm2": {"Ce": 3.63, "Te": 3.63}, "method": "Learned potentials made this structure. NEP89 quenched the two films, and PET-MAD relaxed them, and then, with every mass set to 25 u, melted the middle of the stack at 5000 K, held it at 3200 K for 4.5 ps, cooled it to 1400 K in 9 ps and then to 100 K, and relaxed it. r²SCAN at 500 eV (PAW, Γ point, dipole correction) then relaxed it for up to 12 steps, towards 0.12 eV/Å. Atoms tagged 0 stayed where the potentials put them, and those tagged 2 moved as one body. The undoped stacks' and crystalline oxides' values were calculated beforehand in the DFT code, with the same PAW files. A threshold shift is the vacuum step of a blank, which is the same stack with a layer of HfO₂, less this stack's.", "check_against_measurements": "This method missed its check: for six elements, differences between mean shifts were 0.32 V off, where 0.25 was allowed and predicting no change gives 0.44. That supports a large change's direction, and not its size. The other quantities are unchecked. No measured shift was compared for Ce. No measured shift was compared for Te.", "limits": "There is no silicon channel, gate metal or fixed charge, and the layer was put at the interface by hand. The potentials have no explicit long-range electrostatics. PET-MAD's energies favour large dipoles more than r²SCAN's do, so it probably exaggerates differences between layers. The slab's free faces can set its gap. The melt's height is fixed by an assumed volume for each oxide, which the added thickness mostly repeats.", "note": "This is one small glass. Its step scatters from glass to glass by 0.6 to 1.2 V, depending on the layer, so only the mean of many is a prediction. A state's shares are as the DFT code divides it among the atoms, and another division would give other shares.", "zero_of_the_shifts": "The blank only adds HfO₂ to HfO₂, which should shift nothing, yet its vacuum step lies 0.26 ± 0.05 V from that of the stack with no layer, for an unknown cause. So the zero of these shifts is unsure by about that much, and those from the blank were mostly more negative than the measured ones.", "threshold_shift_of_all_cells_V": {"mean": -0.607, "standard_error": 0.07, "cells": 121, "mean_from_the_stack_with_no_layer": -0.352}, "r2SCAN": {"vacuum_step_hafnia_less_silica_eV": -0.636, "slab_gap_eV": 1.259, "highest_filled_state_shares": {"Si": 0.0, "O": 0.95, "Hf": 0.04, "Te": 0.0, "Ce": 0.01}, "lowest_empty_state_shares": {"Si": 0.0, "O": 0.03, "Hf": 0.0, "Te": 0.0, "Ce": 0.97}, "threshold_shift_V": -1.159, "largest_force_left_eV_per_angstrom": 0.084, "dopants": {"Ce": {"effective_coordination_number": 5.16, "oxygen_bond_angstrom": 2.226, "share_of_its_oxygens_on_Si": 0.2, "share_of_its_oxygens_on_Hf": 0.65}, "Te": {"effective_coordination_number": 3.16, "oxygen_bond_angstrom": 1.896, "share_of_its_oxygens_on_Si": 0.25, "share_of_its_oxygens_on_Hf": 0.5}}, "Si_O_Si_bridges": 44, "oxygens_on_one_Si": 8, "O_O_bonds": 0}, "structure_from_the_learned_potentials": {"cell_angstrom": [10.5, 10.5, 30.0], "elements": "Si O O Si O O Si O O O O O O O O O O O Si Si O Si O O O O Si Si O O Si O O Si Si O Si O Si Si O O O O Si Si O O O O O O O Si Si O O O Si Si Si O O Si O O O Si O O O Si O O O O Hf O O O O Hf O O O O Hf O O O O O O Hf O Hf O O Hf O O O O Hf Hf Hf Hf Hf O Hf Hf Hf Hf O Hf Hf Hf O Hf O O O O Hf O Hf O O O O O O O O O O Hf O O Hf O Hf O O Te O O O O O O Te O O Te O O O Te Ce O Ce O O Ce O O Ce", "tags": "001001101000110110010000100110111011001001111000011011011100100101110101111211211112112222121222212212221121211121221122111221112212122211222112111111111111111111111111", "positions_angstrom": [[9.808, 4.388, 6.176], [6.827, 3.411, 7.97], [2.616, 1.974, 11.65], [0.954, 9.727, 6.623], [6.502, 7.398, 5.627], [3.831, 10.096, 11.652], [3.05, 4.563, 9.448], [2.878, 5.903, 8.532], [5.744, 3.048, 12.821], [0.759, 0.532, 5.638], [5.803, 4.938, 6.179], [9.678, 7.114, 7.631], [5.734, 5.576, 12.425], [7.777, 8.642, 15.471], [9.866, 4.404, 7.791], [2.991, 8.352, 9.327], [10.049, 7.017, 12.228], [4.779, 7.23, 7.464], [6.358, 0.833, 6.611], [5.704, 4.494, 13.655], [8.28, 4.0, 5.782], [10.03, 7.358, 6.068], [0.396, 3.266, 5.683], [7.738, 0.859, 7.51], [6.511, 4.148, 10.451], [0.888, 8.255, 5.942], [6.811, 3.658, 6.373], [9.884, 7.002, 10.643], [1.543, 10.307, 10.424], [4.859, 0.7, 7.327], [0.023, 4.223, 9.257], [1.985, 8.193, 11.794], [0.053, 5.69, 14.865], [3.263, 0.778, 7.762], [5.808, 3.307, 9.22], [5.017, 6.829, 9.988], [3.914, 7.117, 8.807], [10.159, 9.804, 7.645], [3.321, 8.817, 12.56], [6.037, 6.415, 6.822], [4.265, 3.652, 8.788], [2.992, 9.164, 14.051], [5.788, 1.942, 10.186], [1.617, 3.815, 9.343], [4.647, 6.209, 11.445], [0.844, 1.93, 6.488], [7.196, 6.24, 7.981], [6.655, 10.052, 5.63], [10.175, 5.834, 5.501], [3.465, 5.108, 10.982], [10.352, 5.566, 10.098], [2.39, 1.992, 7.051], [8.435, 7.405, 10.0], [2.907, 0.622, 10.779], [7.415, 8.677, 6.024], [8.49, 6.062, 16.365], [9.687, 3.121, 10.065], [3.421, 1.03, 9.335], [9.21, 0.554, 8.157], [8.287, 7.394, 8.399], [9.275, 1.812, 10.861], [6.299, 2.237, 5.766], [8.869, 8.301, 5.38], [1.705, 8.706, 10.262], [10.222, 1.77, 7.688], [6.357, 4.757, 16.816], [4.235, 7.482, 12.4], [6.505, 2.79, 11.425], [7.6, 8.695, 7.667], [9.098, 0.602, 9.786], [2.43, 9.941, 7.291], [7.732, 4.632, 15.895], [8.931, 0.727, 18.504], [5.865, 1.957, 16.785], [6.323, 2.356, 19.963], [6.196, 8.875, 24.609], [9.941, 9.285, 19.181], [1.092, 10.473, 19.192], [2.698, 8.878, 24.611], [9.822, 7.877, 20.649], [9.328, 2.444, 20.61], [9.654, 2.274, 17.488], [0.266, 1.119, 16.262], [4.442, 6.472, 22.606], [8.89, 3.512, 16.024], [6.088, 0.125, 21.042], [4.441, 2.474, 24.182], [9.694, 6.436, 24.567], [0.944, 9.197, 22.797], [2.694, 3.623, 24.62], [2.911, 10.372, 20.934], [6.192, 1.181, 24.553], [2.728, 7.7, 20.693], [2.695, 10.312, 23.077], [0.936, 1.226, 22.597], [6.196, 10.312, 23.08], [4.44, 1.222, 22.597], [3.917, 7.372, 18.429], [9.696, 10.316, 23.083], [9.696, 8.88, 24.615], [5.345, 9.943, 15.959], [4.445, 9.195, 22.791], [7.945, 1.225, 22.601], [4.446, 7.728, 24.187], [0.944, 6.636, 20.489], [7.644, 7.555, 20.71], [0.942, 2.474, 24.187], [2.496, 3.932, 19.089], [6.189, 3.623, 24.61], [0.731, 1.52, 20.447], [4.414, 6.449, 20.292], [5.856, 3.292, 18.176], [7.947, 7.728, 24.188], [1.064, 7.931, 18.733], [6.192, 5.063, 23.086], [2.693, 5.064, 23.093], [2.796, 9.085, 19.194], [7.156, 4.651, 14.379], [0.945, 7.73, 24.192], [9.692, 1.184, 24.558], [2.659, 5.17, 20.811], [8.028, 3.386, 18.35], [5.448, 7.258, 15.391], [9.694, 5.066, 23.094], [7.948, 6.474, 22.605], [4.283, 0.794, 16.981], [4.474, 4.82, 18.837], [9.734, 0.015, 20.99], [7.945, 3.948, 22.8], [7.948, 9.197, 22.795], [0.73, 2.717, 18.675], [2.695, 6.435, 24.563], [6.265, 5.281, 20.97], [2.69, 1.181, 24.548], [0.944, 3.95, 22.805], [6.198, 6.432, 24.558], [7.861, 0.823, 20.356], [9.411, 8.209, 17.451], [4.44, 3.945, 22.795], [7.942, 2.477, 24.187], [9.692, 3.625, 24.619], [4.367, 1.201, 20.405], [3.939, 2.35, 18.463], [0.94, 6.477, 22.609], [6.086, 8.854, 14.667], [5.75, 7.868, 20.579], [2.579, 9.77, 17.07], [10.408, 1.507, 12.018], [2.155, 6.927, 15.674], [4.432, 4.694, 14.613], [2.432, 4.709, 17.099], [1.592, 10.383, 15.576], [0.843, 5.333, 18.927], [9.817, 5.242, 21.05], [7.655, 7.535, 17.29], [2.559, 2.456, 20.571], [0.338, 8.06, 9.842], [2.914, 1.238, 15.461], [1.305, 2.392, 12.982], [4.098, 5.929, 16.551], [7.891, 9.279, 19.662], [1.211, 6.332, 13.49], [1.156, 4.164, 12.589], [7.935, 2.096, 11.714], [0.646, 6.278, 16.983], [7.942, 6.457, 19.056], [4.401, 10.37, 18.814], [8.15, 4.247, 20.262]]}, "structure_after_r2SCAN": {"cell_angstrom": [10.5, 10.5, 30.0], "elements": "Si O O Si O O Si O O O O O O O O O O O Si Si O Si O O O O Si Si O O Si O O Si Si O Si O Si Si O O O O Si Si O O O O O O O Si Si O O O Si Si Si O O Si O O O Si O O O Si O O O O Hf O O O O Hf O O O O Hf O O O O O O Hf O Hf O O Hf O O O O Hf Hf Hf Hf Hf O Hf Hf Hf Hf O Hf Hf Hf O Hf O O O O Hf O Hf O O O O O O O O O O Hf O O Hf O Hf O O Te O O O O O O Te O O Te O O O Te Ce O Ce O O Ce O O Ce", "tags": "001001101000110110010000100110111011001001111000011011011100100101110101111211211112112222121222212212221121211121221122111221112212122211222112111111111111111111111111", "positions_angstrom": [[9.808, 4.388, 6.176], [6.827, 3.411, 7.97], [2.563, 1.893, 11.667], [0.954, 9.727, 6.623], [6.502, 7.398, 5.627], [3.822, 10.055, 11.642], [3.015, 4.543, 9.412], [2.878, 5.903, 8.532], [5.511, 2.738, 12.641], [0.759, 0.532, 5.638], [5.803, 4.938, 6.179], [9.678, 7.114, 7.631], [5.516, 5.333, 12.484], [7.423, 7.743, 15.399], [9.866, 4.404, 7.791], [3.026, 8.318, 9.437], [9.96, 6.982, 12.263], [4.779, 7.23, 7.464], [6.358, 0.833, 6.611], [5.414, 4.113, 13.572], [8.28, 4.0, 5.782], [10.03, 7.358, 6.068], [0.396, 3.266, 5.683], [7.738, 0.859, 7.51], [6.474, 4.039, 10.48], [0.888, 8.255, 5.942], [6.811, 3.658, 6.373], [9.847, 6.938, 10.675], [1.516, 10.229, 10.452], [4.859, 0.7, 7.327], [-0.015, 4.171, 9.268], [1.99, 8.188, 11.95], [-0.185, 5.151, 14.757], [3.263, 0.778, 7.762], [5.798, 3.268, 9.195], [5.034, 6.636, 9.92], [3.914, 7.117, 8.807], [10.159, 9.804, 7.645], [3.437, 8.735, 12.551], [6.037, 6.415, 6.822], [4.265, 3.652, 8.788], [3.416, 8.996, 14.102], [5.825, 1.828, 10.025], [1.585, 3.8, 9.288], [4.619, 6.071, 11.394], [0.844, 1.93, 6.488], [7.196, 6.24, 7.981], [6.655, 10.052, 5.63], [10.175, 5.834, 5.501], [3.364, 5.057, 10.959], [10.252, 5.478, 10.153], [2.39, 1.992, 7.051], [8.444, 7.423, 9.995], [2.875, 0.561, 10.783], [7.415, 8.677, 6.024], [8.248, 5.299, 16.381], [9.684, 3.03, 10.06], [3.371, 1.008, 9.341], [9.21, 0.554, 8.157], [8.287, 7.394, 8.399], [9.255, 1.73, 10.87], [6.299, 2.237, 5.766], [8.869, 8.301, 5.38], [1.723, 8.63, 10.382], [10.222, 1.77, 7.688], [6.032, 4.135, 16.731], [4.344, 7.452, 12.204], [6.449, 2.61, 11.347], [7.6, 8.695, 7.667], [9.087, 0.534, 9.779], [2.43, 9.941, 7.291], [7.421, 3.954, 15.827], [8.569, 0.005, 18.389], [5.444, 1.399, 16.6], [5.952, 1.627, 19.817], [5.812, 8.135, 24.495], [9.581, 8.599, 19.081], [0.729, 9.778, 19.09], [2.314, 8.138, 24.497], [9.484, 7.188, 20.55], [8.952, 1.736, 20.478], [9.261, 1.553, 17.378], [-0.144, 0.331, 16.13], [4.059, 5.732, 22.492], [8.515, 2.766, 15.872], [5.706, -0.591, 20.929], [4.057, 1.734, 24.069], [9.31, 5.696, 24.454], [0.56, 8.457, 22.683], [2.31, 2.883, 24.506], [2.535, 9.669, 20.83], [5.808, 0.442, 24.439], [2.366, 6.986, 20.583], [2.311, 9.572, 22.963], [0.553, 0.486, 22.484], [5.812, 9.573, 22.966], [4.056, 0.482, 22.483], [3.56, 6.694, 18.315], [9.312, 9.576, 22.969], [9.312, 8.14, 24.501], [5.281, 9.23, 16.274], [4.061, 8.455, 22.678], [7.561, 0.486, 22.487], [4.062, 6.988, 24.073], [0.575, 5.923, 20.392], [7.313, 6.884, 20.632], [0.558, 1.734, 24.074], [2.117, 3.234, 18.953], [5.805, 2.883, 24.496], [0.344, 0.822, 20.35], [4.061, 5.724, 20.213], [5.486, 2.64, 18.066], [7.563, 6.989, 24.074], [0.717, 7.232, 18.61], [5.809, 4.323, 22.972], [2.309, 4.324, 22.979], [2.43, 8.405, 19.116], [6.855, 4.166, 14.326], [0.561, 6.99, 24.078], [9.308, 0.444, 24.444], [2.28, 4.447, 20.678], [7.653, 2.658, 18.218], [4.944, 6.736, 15.231], [9.31, 4.326, 22.98], [7.564, 5.734, 22.491], [3.97, 0.129, 16.922], [4.097, 4.147, 18.689], [9.357, -0.69, 20.874], [7.561, 3.208, 22.686], [7.565, 8.457, 22.681], [0.345, 2.02, 18.518], [2.311, 5.695, 24.45], [5.827, 4.472, 20.852], [2.306, 0.441, 24.434], [0.56, 3.21, 22.691], [5.814, 5.693, 24.444], [7.472, 0.111, 20.246], [9.048, 7.497, 17.392], [4.056, 3.206, 22.681], [7.559, 1.737, 24.073], [9.308, 2.885, 24.506], [4.005, 0.507, 20.319], [3.592, 1.666, 18.374], [0.556, 5.737, 22.496], [5.737, 8.345, 14.719], [5.403, 7.116, 20.506], [2.231, 9.142, 16.958], [10.36, 1.398, 12.043], [1.824, 6.476, 15.517], [4.088, 4.184, 14.472], [2.05, 4.146, 16.95], [1.315, 9.832, 15.472], [0.453, 4.633, 18.809], [9.454, 4.534, 20.938], [7.322, 6.79, 17.186], [2.163, 1.764, 20.434], [0.411, 7.912, 9.917], [2.533, 0.761, 15.53], [1.255, 2.285, 12.99], [3.803, 5.369, 16.478], [7.525, 8.574, 19.562], [1.002, 6.047, 13.518], [1.066, 4.006, 12.457], [7.892, 1.988, 11.697], [0.31, 5.637, 16.907], [7.595, 5.728, 19.023], [4.022, 9.688, 18.74], [7.772, 3.561, 20.144]]}, "run_times": ["melt and quench of 2 cells with the learned potential PET-MAD, 64 runs (168 atoms): 3,313 to 7,117 s each on 4 vCPUs (AMD EPYC).", "r²SCAN relaxation, 127 runs (168 atoms): 425 to 18,325 s each on 16 vCPUs (AMD EPYC, Intel Xeon).", "HSE06 single point, 4 runs (168 atoms): 764 to 3,109 s each on 16 vCPUs (AMD EPYC, Intel Xeon)."]}